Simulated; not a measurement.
{"formula": "Sr2IrZn2", "space_group": "C2/m", "property": "electric field gradients and quadrupole couplings", "method": {"name": "r²SCAN", "program": "dft", "known_error": "These runs use's own PAW data, which differ from the ground state's."}, "notes": ["The gradients are for atoms at rest. Vzz is the tensor's principal value of largest size. A coupling is the size of eQVzz/h, for the isotope's tabulated quadrupole moment Q (Stone, IAEA, INDC(NDS)-0833, 2021). A site's number counts its element's sites in the structure's order.", "Spin–orbit coupling is left out, which can move the gradients at and beside Ir. In our tests it moved some heavy elements' by next to nothing, and Bi's in Bi₂Se₃ by over half."], "caution": "Some of these results are doubtful; see the notes after them.", "structure": {"cell": {"a": 11.338, "b": 4.34, "c": 11.38, "beta": 114.43}, "sites": [["Sr", "4i", 0.0018, 0, 0.1605], ["Sr", "4i", 0.2012, 0, 0.628], ["Ir", "4i", 0.3019, 0, 0.1726], ["Zn", "4i", 0.3021, 0, 0.9444], ["Zn", "4i", 0.4999, 0, 0.6173]], "relaxed_in": "r²SCAN", "starting_structure": "a calculated one from the Alexandria database"}, "values": {"sites": {"Sr1": {"Vzz_1e21_V_per_m2": 6.05, "asymmetry": 0.8, "isotope": "87Sr", "quadrupole_coupling_size_MHz": 44.6, "highest_NQR_line_MHz": 7.03}, "Sr2": {"Vzz_1e21_V_per_m2": 4.6, "asymmetry": 0.13, "isotope": "87Sr", "quadrupole_coupling_size_MHz": 33.9, "highest_NQR_line_MHz": 5.64}, "Ir": {"Vzz_1e21_V_per_m2": -10.5, "asymmetry": 0.66, "Vzz_axis": "towards a neighbouring Zn", "isotope": "191Ir", "quadrupole_coupling_size_MHz": 207, "highest_NQR_line_MHz": 111}, "Zn1": {"Vzz_1e21_V_per_m2": 5.65, "asymmetry": 0.18, "isotope": "67Zn", "quadrupole_coupling_size_MHz": 16.7, "highest_NQR_line_MHz": 4.96}, "Zn2": {"Vzz_1e21_V_per_m2": -9.01, "asymmetry": 0.32, "isotope": "67Zn", "quadrupole_coupling_size_MHz": 26.6, "highest_NQR_line_MHz": 7.82}}}, "ground_state": {"method": "r²SCAN", "program": "dft", "energy_above_hull_meV_per_atom": null, "magnetic_order": "none"}, "notes_on_the_results": {"notes": ["By Löwdin's projections in the DFT code, Ir's d orbitals hold 8.50 electrons, and dxy + dx²−y² − (dxz + dyz)/2 − dz² is +0.05, with z along the axis of Vzz. These counts move charge from anions to cations, so they compare only between sites with like neighbours, and to about 0.03 electron. A positive imbalance makes Vzz more positive, but uneven p orbitals, which aren't counted, often outweigh it.", "The gradient at Ir is less sure than the known error says.", "At Sr1, Sr2, Zn1 and Zn2, a coarser mesh of k-points may change the gradient by up to a quarter, or by 0.04 × 10²¹ V/m² where it is small.", "Where the asymmetry is near 1, Vzz's sign and axis say little.", "The remaining notes are on the crystal's structure and ground state.", "We don't give the energy above the hull, which is in doubt."]}, "run_times": {"this_property": ["r²SCAN single point with electric field gradients (10 atoms, 1,680 k-points): 72 s on 16 vCPUs (Intel Xeon).", "r²SCAN single point with electric field gradients on a coarser k-mesh as a check (10 atoms, 864 k-points): 2.5 min on 4 vCPUs (Intel Xeon).", "r²SCAN single point (10 atoms, 400 k-points): 20 s on 16 vCPUs (AMD EPYC).", "Together these used 34 vCPU-minutes."]}}